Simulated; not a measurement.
{"formula": "CdGeN2", "space_group": "Pna2_1", "property": "point defect", "of": {"defect": "Pr on Cd's site"}, "method": {"name": "r²SCAN supercell at one k-point, searched from several starting structures in PBEsol, relaxed in VASP, given its energies by single points in our DFT code, corrected for its size, and set against HSE06's band edges, with the 4f electrons of Pr held in the core, as many as Pr³⁺ has", "program": "VASP 6.6.1 for the supercells' structures, with our DFT code for their energies, our DFT code for the band edges and the permittivity, and pydefect 0.10.1 for the correction", "known_error": "This sort of defect wasn't checked systematically, but donors' levels deeper than 0.1 eV were 0.4 eV from measured ones on average, and anion vacancies' 0.6 eV; any level at which the 4f shell of Pr gains or loses an electron is missing, and so is any charge that needs one; formation energies were 0.5 eV off for Schottky and Frenkel pairs, nearly all in halides, and a like calculation of neutral oxygen vacancies was 0.8 eV off. All those tests but the oxygen vacancies' had VASP's energies for the supercells, and not our DFT code's. The cells weren't relaxed again in our DFT code, which would usually change the energies only slightly."}, "notes": ["Charges from +1 to −1 were calculated, in a supercell of 64 atoms whose images lie 10.4 Å apart. There, at one mean-value k-point, away from Γ, VASP relaxed ten defect structures with PBEsol, and then, with r²SCAN, the best at each charge that the defect held. A relaxation stops, often at its first step in the second functional, once it is predicted to gain under 4 meV more in the first or 8 meV in the second, and that gain is counted. One that runs out of steps may have up to 50 meV left. The size correction (after Kumagai and Oba) uses a static permittivity of 10.8 to 11.9 by axis.", "Only the nearest neighbours are listed, so longer bonds may be left out.", "The remaining notes are on the crystal's structure and ground state.", "The gap in r²SCAN is typically 20 to 30% too narrow, by our tests."], "caution": "Some of these results are doubtful; see the notes after them.", "values": {"host_band_gap_eV": 2.27, "stable_charges": [1, 0], "further_charges_may_be_stable": true, "transition_levels": [{"charges": "+1/0", "above_valence_band_eV": 2.25, "below_conduction_band_eV": 0.02, "kind": "shallow donor"}], "formation_energy_with_fermi_level_at_valence_band_top_eV": {"+1": -1.33, "0": 0.91}, "formation_energy_with_fermi_level_in_mid_gap_eV": -0.2, "growth_for_these_energies": {"chemical_potentials_from_elements_at_0_K_eV": {"Pr": -3.54, "Cd": 0.0}, "in_equilibrium_with": ["elemental Cd", "solid Ge₃N₄ from the Materials Project", "solid Pr₃Ge₆N₁₁ (structure by analogy)"]}}, "structure": {"cell": {"a": 5.613, "b": 6.891, "c": 5.425}, "sites": [["Cd", "4a", 0.0789, 0.1236, 0], ["Ge", "4a", 0.0662, 0.6254, 0.0033], ["N", "4a", 0.0475, 0.5928, 0.3435], ["N", "4a", 0.1143, 0.1576, 0.4151]], "relaxed_in": "r²SCAN", "starting_structure": "a calculated one from the Materials Project"}, "ground_state": {"method": "r²SCAN", "program": "our DFT code", "energy_above_hull_meV_per_atom": 0, "magnetic_order": "none"}, "notes_on_the_results": {"notes": ["Aligned by the mean electrostatic potential, HSE06's valence-band top lies 0.56 eV below r²SCAN's, and its conduction-band bottom 0.22 eV above r²SCAN's, whose gap is 1.48 eV with the supercell's settings. Unless it is said below, a deep level stays put while those edges move, so its depth changes by that edge's shift.", "The formation energies and levels are from single points in our DFT code with r²SCAN, at the same k-point, on the structures that VASP relaxed: the perfect cell's and the defect's at a charge of +1. The elements' energies are our DFT code's too, as the chemical potentials are. The structures, the spins, the orbitals that decide which states count and the band masses are VASP's. So are r²SCAN's own gap and band edges above. Our DFT code holds the 4f electrons of Pr in the core too, with an f projector that was set by agreement with VASP.", "The level (+1/0) is shallow: no deeper state of its electron was found by a search that began in PBEsol, and a hydrogen-like model with a calculated band mass of 0.17 free-electron masses binds it by roughly 0.018 eV.", "At a charge of +1, it has 4 N at 2.34 to 2.38 Å, where Cd had 4 N at 2.25 to 2.27 Å.", "By these energies the crystal can't form from N₂ at 1000 K and 1 bar (−1.03 eV for N), so the growth that needs the least of that gas is taken, whether or not it is the best.", "The 4f electrons of Pr are held in the core, so any band edge, level or trapping that they would bring is left out. At a charge of −1 the extra electrons spread widely from each of the search's usual starting structures that settled in PBEsol, whose conduction band lies too low. So four distorted starting structures were relaxed again at a k-point where that band lies 0.87 eV higher. None gave a settled structure with those electrons localised in the gap. A DX centre isn't ruled out.", "With the Fermi level less than 1.33 eV above the valence-band top its energy is below zero, so it would form until it had pushed the Fermi level back."]}, "run_times": {"this_property": ["Our DFT code, r²SCAN single point, 2 runs: 8 s (16 atoms, 48 k-points) and 23 s (64 atoms, 1 k-point) on 4 vCPUs (Intel Xeon).", "Our DFT code, r²SCAN single point (64 atoms, 1 k-point, charged cell): 14 s on 16 vCPUs (Intel Xeon).", "Our DFT code, HSE06 single point with band energies (16 atoms, 90 k-points, bands at 1 k-point): 1.9 min on 16 vCPUs (AMD EPYC).", "Our DFT code, r²SCAN single point with band energies (16 atoms, 108 k-points, bands at 4 k-points): 14 s on 4 vCPUs (AMD EPYC 9R45).", "Our DFT code, r²SCAN DFPT Γ-point phonons, permittivity and Born charges with their ground state (16 atoms, 120 k-points, further k-points of its own for the field's response): 9 s on one H100 GPU.", "pydefect, finite-size charge corrections, 9 runs: 3 to 4 s each on 4 vCPUs (AMD EPYC), summing to 30 s.", "Its runs, timed or not, include those on the perfect crystal, and any on an element, but not those behind its hull of competing phases."]}}